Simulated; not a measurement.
{"formula": "Ca2Ir2Sn", "space_group": "Immm", "property": "orbital make-up of the electronic states", "method": {"name": "r²SCAN, with Löwdin's projections of the states", "program": "our DFT code", "known_error": "In our tests on 61 crystals, our DFT code and VASP agreed within 0.05 eV on a centre and 1 point on a share nine times in ten, but another choice of orbitals often changes a share by 10 to 60% of itself, and typically moves a centre by 0.1 eV, or by 0.3 for an early metal's d and 0.7 for a metal's p."}, "notes": ["Our DFT code projects the states on free atoms' orbitals, made orthogonal by Löwdin's method, and our own script averages over energy, so counts and shares are approximate.", "A shell's centre is the mean energy of the middle 80% of its filled states, over all its element's atoms, and its marks are the means around their 10% and 90% points. Its count includes its share of the bonds, so a formally empty shell has one too.", "Energies are from the Fermi level, and states are counted down to −12 eV, or −17 for Sn 5s and Sn 5p. A shell may have gaps between its marks, so its centre is a mean and needn't be a level. Weight in a distant band can pull a mark far out, and the centre too.", "Densities of states are of both spins, and are converged to about 5%, except beside narrow peaks and in dips. Those at the Fermi level are averaged over about 0.1 eV, so beside a steep edge they take in its tail.", "The rest of the states lies in shells that aren't named, such as most elements' outer s, or in no orbital, as between the atoms. Most metals' empty p shells aren't projected on, so their neighbours' counts and shares take in part of that weight.", "The empty d shell of Ca is projected on for the shares, and not for the counts.", "The d shell of Ca is wide enough to take in part of the neighbours' states, so its weight at the Fermi level can be too high.", "These states are calculated without spin–orbit coupling, which would split Ir 5d and Sn 5p."], "caution": "The crystal's structure or ground state is in some doubt; see the notes after the results.", "values": {"filled_shells": {"Ir 5d": {"electrons_per_atom": 8.4, "centre_eV": -2.55, "lower_mark_eV": -4.1, "upper_mark_eV": -1.1}, "Sn 5s": {"electrons_per_atom": 1.5, "centre_eV": -8.13, "lower_mark_eV": -9.1, "upper_mark_eV": -3.2}, "Sn 5p": {"electrons_per_atom": 3.1, "centre_eV": -3.37, "lower_mark_eV": -5.4, "upper_mark_eV": -0.8}}, "states_at_the_fermi_level_per_eV_per_atom": 0.43, "mean_states_per_eV_per_atom_in_ranges_from_the_fermi_level": {"−1.5 to 0 eV": 0.53, "−0.3 to 0 eV": 0.4, "0 to 0.3 eV": 0.58, "0 to 1.5 eV": 0.54}, "shares_at_the_fermi_level_percent": {"Ir 5d": 38, "Sn 5p": 23, "Ca 3d": 19, "Sn 5s": 1, "the rest": 18}, "states_at_the_fermi_level_per_eV_per_atom_of_its_element": {"Ca 3d": 0.2, "Ir 5d": 0.41, "Sn 5s": 0.022, "Sn 5p": 0.5}}, "structure": {"cell": {"a": 4.206, "b": 5.828, "c": 9.043}, "sites": [["Ca", "4i", 0, 0, 0.295], ["Ir", "4g", 0, 0.2872, 0], ["Sn", "2b", 0, 0.5, 0.5]], "relaxed_in": "r²SCAN", "starting_structure": "a calculated one from the Alexandria database"}, "ground_state": {"method": "r²SCAN", "program": "our DFT code", "energy_above_hull_meV_per_atom": 51, "magnetic_order": "none"}, "notes_on_the_results": {"notes": ["Within 1.5 eV of the Fermi level the density of states, per eV and atom and averaged over about 0.1 eV, is highest (0.86) at the lower end of that range. Within 1.5 eV of the Fermi level it is lowest (0.39) at −0.15 eV.", "The remaining notes are on the crystal's structure and ground state.", "The crystal lies 51 meV per atom above another structure of this formula, one built by analogy with a form of Ca₂Ir₂Si, in space group C2/c."]}, "run_times": {"this_property": ["Our DFT code, r²SCAN single point with density of states, 2 runs (5 atoms, 10×10×10 k-mesh, 19×19×19 k-mesh for the density of states): 38 s each on 16 vCPUs (Intel Xeon).", "Of these, the runs added for the analysis of the shells (methods run: r²SCAN) used 10 vCPU-minutes.", "Of these, the runs added for the analysis of the Fermi level (methods run: r²SCAN) used 10 vCPU-minutes.", "A calculation may also rest on runs that weren't added for it."]}}